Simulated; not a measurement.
{"material": "amorphous Hf₆₈Al₃₂ oxynitride with 37% N", "family": "amorphous high-κ oxides", "design": {"base": "Hf", "second": "Al", "second_percent": 32, "third": null, "third_percent": 0, "fourth": null, "fourth_percent": 0, "nitrogen": 37}, "nominal_atomic_percent": {"Al": 12.54, "Hf": 26.64, "N": 22.51, "O": 38.32}, "method": "One cell of this glass, which learned potentials quenched from the melt and DFT then relaxed. One cell's values scatter about the glass's. Springs kept the hot anions from pairing. So fast a quench leaves more disorder than a real glass has, and the composition may really crystallise or unmix. VASP then calculated the cells in r²SCAN+rVV10 at one k-point, without spin. A cell counts as relaxed if no force is over 0.15 eV/Å. A learned potential proposes how the ions follow a strain or a field, and directions in which it slides are pinned. That can leave one cell's modulus a fifth too high. The moduli are Voigt's averages, an upper bound. Neighbours are counted within 1.32 times the cation's usual distance to its three nearest anions, and their means are over the cations. The mean bond length averages each kind of bond's median. The formation energy is from the elements' crystals and molecules, whose runs had their own cutoff and k-meshes, with no correction. The electrons' responses are plain r²SCAN's. The spectrum is of independent electrons on a finer mesh, with the empty bands raised by HSE06's shift. Tauc's line is fitted where α is 30,000 to 200,000 per cm, and no gap is given where it ends well below the cells' lowest transitions. The index is at 633 nm, from ε∞ in a finite field, with that spectrum's dispersion.", "check_against_measurements": {"summary": "Against measurements on dense films and bulk glasses of oxides and oxynitrides, this method's mean error, and its root-mean-square error in a change, were: density 1% low and 5% (45 cases); Young's modulus 18% low and 21% (29 cases); index 1% high and 3% (34 cases); dielectric constant κ 3% low and 37% (76 cases); Tauc gap 13% low and 23% (31 cases, and 1 with no value). Over amorphous materials of all sorts, they were 1% high and 2% for 50 bond lengths, and 1% high and 13% for 53 coordination numbers. No formation energy or thermal conductivity was compared.", "properties": {"density": {"bar": "met", "least_change_taken_as_resolved": "12%"}, "Young's modulus": {"bar": "missed, with an error in a change of 21% (23% among films), against a bar of 11% and 64% for predicting no change", "least_change_taken_as_resolved": "26%"}, "refractive index": {"bar": "missed, with an error in a change of 4.1% among films, against a bar of 3.5% and 19% for predicting no change", "least_change_taken_as_resolved": "7%"}, "dielectric constant κ": {"bar": "missed, with an error in a change of 37% (45% among films), against a bar of 15% and 90% for predicting no change", "least_change_taken_as_resolved": "57%"}, "Tauc gap": {"bar": "missed, with an error in a change of 23%, against a bar of 9% and 39% for predicting no change", "least_change_taken_as_resolved": "26%"}, "mean bond length": {"bar": "missed, with an error in a change of 2.7% among films, against a bar of 2% and 22% for predicting no change", "least_change_taken_as_resolved": "4%"}, "mean coordination number": {"bar": "missed, with an error in a change of 13% (15% among films), against a bar of 10% and 69% for predicting no change", "least_change_taken_as_resolved": "17%"}}}, "atoms_in_the_cell": {"Al": 13, "Hf": 27, "N": 23, "O": 39}, "density_g_per_cm3": 8.265, "youngs_modulus_gpa": 190.55, "mean_coordination": 5.5, "mean_bond_length_angstrom": 2.06, "formation_energy_ev_per_atom": -2.808, "static_dielectric_constant": 19.096, "refractive_index": 2.238, "tauc_gap_ev": 4.221, "bulk_modulus_gpa": 160.984, "shear_modulus_gpa": 73.135, "electronic_dielectric_constant": 4.793, "hse06_gap_between_levels_at_gamma_ev": 4.262, "failures": [], "structure_from_the_learned_potential": {"cubic_cell_side_angstrom": 10.716, "positions_angstrom": {"Al": [[1.75, 2.18, 9.636], [7.998, 6.496, 7.008], [5.646, 9.109, 2.172], [2.673, 7.073, 6.51], [10.349, 0.969, 6.819], [1.519, 9.039, 2.799], [0.995, 4.41, 4.006], [6.442, 4.164, 2.98], [0.447, 5.92, 2.019], [10.409, 6.344, 5.32], [5.363, 6.385, 5.117], [0.998, 2.593, 1.841], [7.589, 0.221, 1.006]], "Hf": [[3.446, 6.711, 3.138], [3.804, 4.037, 4.624], [3.855, 2.904, 1.624], [1.694, 1.341, 4.855], [0.706, 4.196, 7.193], [6.367, 3.946, 7.354], [3.621, 5.167, 9.437], [0.192, 10.276, 0.365], [6.332, 1.25, 3.999], [2.794, 8.118, 0.193], [8.907, 3.156, 5.517], [5.175, 7.985, 8.204], [6.3, 3.293, 10.362], [9.231, 1.984, 9.207], [8.78, 8.067, 1.379], [4.897, 0.072, 9.786], [0.537, 7.079, 8.59], [3.546, 2.136, 7.223], [1.91, 10.058, 8.418], [6.911, 0.552, 7.251], [8.831, 3.031, 1.787], [5.799, 6.169, 0.973], [4.341, 9.701, 4.992], [8.93, 5.529, 10.048], [8.377, 9.106, 8.855], [9.783, 0.161, 3.53], [7.506, 8.688, 5.023]], "N": [[7.224, 4.337, 1.279], [10.196, 1.56, 4.975], [1.97, 3.412, 5.408], [9.937, 2.719, 7.439], [6.372, 10.404, 5.469], [8.954, 0.08, 7.791], [6.42, 9.744, 8.809], [7.925, 0.949, 2.714], [4.52, 7.754, 1.594], [9.909, 6.471, 0.883], [0.823, 8.874, 9.762], [3.721, 9.176, 9.356], [8.819, 9.764, 0.141], [0.343, 1.038, 9.66], [0.027, 4.02, 2.417], [3.547, 6.103, 5.152], [4.766, 3.426, 6.231], [4.561, 4.531, 0.568], [1.481, 0.739, 6.878], [5.151, 2.829, 3.264], [0.932, 6.216, 6.672], [9.118, 7.13, 8.5], [5.459, 5.628, 3.37]], "O": [[7.124, 2.196, 5.867], [5.087, 10.454, 3.197], [2.89, 8.579, 3.918], [6.03, 10.137, 0.767], [8.769, 6.957, 5.413], [7.774, 1.772, 0.19], [4.846, 3.609, 8.795], [10.345, 4.526, 5.251], [1.671, 8.432, 7.3], [3.032, 1.06, 9.196], [9.199, 9.602, 4.852], [2.083, 6.413, 10.027], [1.11, 10.447, 3.813], [8.185, 4.681, 6.719], [4.086, 8.541, 6.616], [2.607, 4.773, 2.922], [1.778, 7.266, 1.915], [7.107, 4.843, 9.234], [7.188, 2.332, 8.506], [2.05, 2.921, 0.459], [5.578, 8.032, 4.518], [7.431, 7.11, 0.194], [2.229, 3.47, 8.428], [4.987, 6.694, 9.829], [5.019, 0.941, 7.853], [0.542, 6.28, 3.797], [10.692, 5.095, 8.911], [6.144, 6.04, 6.697], [4.934, 1.819, 0.323], [3.624, 6.372, 7.848], [10.466, 1.334, 1.729], [7.973, 3.574, 3.7], [7.345, 8.591, 2.757], [9.469, 3.54, 10.543], [10.41, 9.145, 2.251], [3.666, 0.886, 5.403], [7.199, 8.18, 7.046], [2.082, 9.792, 1.249], [2.331, 2.091, 2.898]]}}, "structure_relaxed_by_dft": {"cubic_cell_side_angstrom": 10.711, "positions_angstrom": {"Al": [[1.754, 2.185, 9.629], [7.999, 6.485, 7.008], [5.651, 9.102, 2.173], [2.667, 7.082, 6.512], [10.355, 0.963, 6.812], [1.522, 9.043, 2.796], [1.0, 4.397, 4.001], [6.442, 4.178, 2.977], [0.461, 5.909, 2.01], [10.414, 6.346, 5.313], [5.356, 6.394, 5.115], [0.987, 2.586, 1.831], [7.588, 0.222, 1.012]], "Hf": [[3.427, 6.712, 3.135], [3.816, 4.059, 4.627], [3.839, 2.925, 1.625], [1.693, 1.35, 4.848], [0.694, 4.189, 7.189], [6.36, 3.942, 7.343], [3.618, 5.147, 9.422], [0.204, 10.271, 0.373], [6.315, 1.26, 4.002], [2.782, 8.108, 0.181], [8.904, 3.158, 5.514], [5.167, 7.97, 8.196], [6.297, 3.28, 10.355], [9.234, 1.968, 9.206], [8.78, 8.069, 1.382], [4.893, 0.076, 9.785], [0.538, 7.071, 8.592], [3.541, 2.13, 7.233], [1.909, 10.063, 8.422], [6.903, 0.568, 7.258], [8.822, 3.027, 1.795], [5.805, 6.172, 0.948], [4.337, 9.698, 4.991], [8.923, 5.523, 10.042], [8.361, 9.093, 8.85], [9.771, 0.15, 3.53], [7.501, 8.679, 5.031]], "N": [[7.219, 4.338, 1.271], [10.196, 1.556, 4.973], [1.966, 3.427, 5.395], [9.927, 2.706, 7.432], [6.37, 10.4, 5.477], [8.954, 0.068, 7.792], [6.42, 9.749, 8.804], [7.916, 0.956, 2.723], [4.516, 7.748, 1.594], [9.9, 6.455, 0.882], [0.855, 8.852, 9.779], [3.719, 9.174, 9.347], [8.828, 9.77, 0.146], [0.361, 1.023, 9.651], [0.017, 4.011, 2.416], [3.539, 6.12, 5.148], [4.763, 3.401, 6.225], [4.56, 4.54, 0.549], [1.503, 0.773, 6.884], [5.148, 2.841, 3.253], [0.931, 6.211, 6.675], [9.116, 7.126, 8.492], [5.446, 5.627, 3.386]], "O": [[7.122, 2.202, 5.873], [5.098, 10.448, 3.198], [2.879, 8.582, 3.914], [6.033, 10.13, 0.769], [8.768, 6.953, 5.416], [7.768, 1.77, 0.196], [4.839, 3.587, 8.772], [10.339, 4.532, 5.247], [1.653, 8.436, 7.299], [3.035, 1.068, 9.198], [9.2, 9.585, 4.855], [2.081, 6.381, 10.025], [1.11, 10.457, 3.798], [8.201, 4.678, 6.736], [4.08, 8.538, 6.612], [2.61, 4.763, 2.896], [1.773, 7.271, 1.9], [7.082, 4.848, 9.238], [7.187, 2.331, 8.513], [2.042, 2.927, 0.457], [5.583, 8.037, 4.52], [7.449, 7.112, 0.177], [2.223, 3.472, 8.418], [4.977, 6.692, 9.824], [5.012, 0.93, 7.852], [0.572, 6.268, 3.795], [10.684, 5.09, 8.9], [6.141, 6.018, 6.68], [4.922, 1.827, 0.331], [3.625, 6.379, 7.847], [10.449, 1.327, 1.726], [7.968, 3.574, 3.693], [7.348, 8.576, 2.76], [9.446, 3.537, 10.525], [10.413, 9.122, 2.259], [3.662, 0.878, 5.387], [7.182, 8.16, 7.067], [2.088, 9.791, 1.252], [2.315, 2.096, 2.898]]}}, "run_times": ["melt and quench on the learned potential PET-MAD-S 1.6 (with VASP's single points, to correct its pressure), 6 runs (97 to 102 atoms): 5,177 to 5,506 s each on 4 vCPUs (AMD EPYC).", "r²SCAN+rVV10 relaxation in VASP, 6 runs (97 to 102 atoms): 292 to 2,593 s each on 16 vCPUs (AMD EPYC).", "r²SCAN response to a field in VASP, 4 runs (97 to 102 atoms): 1,085 to 1,792 s each on 16 vCPUs (AMD EPYC, Intel Xeon).", "r²SCAN+rVV10 force constants in VASP, 4 runs (97 to 102 atoms): 401 to 1,093 s each on 16 vCPUs (AMD EPYC, Intel Xeon).", "r²SCAN+rVV10 elastic constants in VASP, 6 runs (97 to 102 atoms): 669 to 1,359 s each on 16 vCPUs (AMD EPYC, Intel Xeon).", "HSE06 levels in VASP, 4 runs (97 to 102 atoms): 143 to 255 s each on 16 vCPUs (AMD EPYC, Intel Xeon).", "r²SCAN optical spectrum in VASP, 4 runs (97 to 102 atoms): 553 to 1,266 s each on 16 vCPUs (AMD EPYC, Intel Xeon)."]}